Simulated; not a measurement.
{"formula": "BaAgAuTe2", "space_group": "Cmme", "property": "orbital make-up of the electronic states", "method": {"name": "r²SCAN+rVV10, with Löwdin's projections of the states", "program": "our DFT code", "known_error": "In our tests on 61 crystals, our DFT code and VASP agreed within 0.05 eV on a centre and 1 point on a share nine times in ten, but another choice of orbitals often changes a share by 10 to 60% of itself, and typically moves a centre by 0.1 eV, or by 0.3 for an early metal's d and 0.7 for a metal's p."}, "notes": ["Our DFT code projects the states on free atoms' orbitals, made orthogonal by Löwdin's method, and our own script averages over energy, so counts and shares are approximate.", "A shell's centre is the mean energy of the middle 80% of its filled states, over all its element's atoms, and its marks are the means around their 10% and 90% points. Its count includes its share of the bonds, so a formally empty shell has one too.", "Energies are from the valence-band top, and states are counted down to −12 eV, or −17 for Ba 5p, Te 5s and Te 5p. A shell may have gaps between its marks, so its centre is a mean and needn't be a level. Weight in a distant band can pull a mark far out, and the centre too.", "The shares of the highest filled and the lowest empty state are means over any states that are degenerate with them. Those within 0.3 eV can differ, since a flatter band nearby can outweigh that state.", "The rest of the states lies in shells that aren't named, such as most elements' outer s, or in no orbital, as between the atoms. Most metals' empty p shells aren't projected on, so their neighbours' counts and shares take in part of that weight.", "The empty d shell of Ba is projected on for the shares, and not for the counts.", "The d shell of Ba is wide enough to take in part of the neighbours' states, so its weight in the filled states can be too high.", "These states are calculated without spin–orbit coupling, which would split Au 5d, Ba 5p and Te 5p.", "The remaining notes are on the crystal's structure and ground state.", "r²SCAN+rVV10 puts Cu's and Ag's filled d levels too high, so such a compound's gap is typically 0.6 to 1.1 eV too narrow, and can close."], "values": {"filled_shells": {"Ag 4d": {"electrons_per_atom": 9.9, "centre_eV": -4.08, "lower_mark_eV": -4.9, "upper_mark_eV": -2.7}, "Ba 5p": {"electrons_per_atom": 6.0, "centre_eV": -13.86, "lower_mark_eV": -14.1, "upper_mark_eV": -13.4}, "Au 5d": {"electrons_per_atom": 9.8, "centre_eV": -3.74, "lower_mark_eV": -5.0, "upper_mark_eV": -2.2}, "Te 5s": {"electrons_per_atom": 1.8, "centre_eV": -11.21, "lower_mark_eV": -11.8, "upper_mark_eV": -8.3}, "Te 5p": {"electrons_per_atom": 5.0, "centre_eV": -2.59, "lower_mark_eV": -5.2, "upper_mark_eV": -0.8}}, "shares_within_0.3_eV_of_the_valence_band_top_percent": {"Te 5p": 56, "Au 5d": 21, "Ag 4d": 7, "Ba 5d": 3, "the rest": 14}, "shares_within_0.3_eV_of_the_conduction_band_bottom_percent": {"Ba 5d": 55, "Te 5p": 9, "Te 5s": 3, "Au 5d": 2, "Ag 4d": 1, "the rest": 30}, "shares_of_the_highest_filled_state_percent": {"Te 5p": 46, "Au 5d": 28, "Ag 4d": 5, "Ba 5d": 1, "the rest": 20}, "shares_of_the_lowest_empty_state_percent": {"Ba 5d": 55, "Te 5p": 8, "Te 5s": 4, "Au 5d": 3, "the rest": 30}}, "structure": {"cell": {"a": 6.243, "b": 15.348, "c": 6.204}, "sites": [["Ag", "4a", 0.25, 0, 0], ["Ba", "4g", 0, 0.25, 0.2598], ["Au", "4d", 0, 0, 0.5], ["Te", "8m", 0, 0.1314, 0.7621]], "relaxed_in": "r²SCAN+rVV10", "starting_structure": "a calculated one from the Alexandria database"}, "ground_state": {"method": "r²SCAN+rVV10", "program": "our DFT code", "energy_above_hull_meV_per_atom": 93, "magnetic_order": "none"}, "notes_on_the_results": {"notes": ["The highest energy at which Ba 5p holds most of the states is −13.64 eV, and the next band begins 1.60 eV above that."]}, "run_times": {"this_property": ["Our DFT code, r²SCAN+rVV10 single point with density of states, 2 runs (10 atoms, 5×5×5 k-mesh, 900-point k-mesh for the density of states): 51 to 57 s each on 16 vCPUs (Intel Xeon).", "Of these, the runs added for the analysis of the shells (methods run: r²SCAN+rVV10) used 15 vCPU-minutes.", "Of these, the runs added for the analysis of the band edges (methods run: r²SCAN+rVV10) used 14 vCPU-minutes.", "A calculation may also rest on runs that weren't added for it."]}}